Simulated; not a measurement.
{"formula": "Sr6Sc2Al4O15", "space_group": "C2", "property": "Pockels effect", "method": {"name": "r²SCAN perturbation theory for χ⁽²⁾, the Raman tensors, the Born charges and the vibrations at Γ, in a clamped cell at 0 K and at low optical frequency", "program": "The DFT code, with our own scripts for combining those by Veithen, Gonze and Ghosez's formula", "known_error": "In our tests on ten bulk crystals with gaps over 1.5 eV in r²SCAN, a main entry was typically 16% from the measured one and 0.6 to 1.3 times it, but three or four times off against films of AlN and GaN, and other entries were rougher."}, "notes": ["r is in Voigt's notation, with x along a, y along b and z normal to both. Symmetry gives the entries that aren't listed, and all change sign in the inverted crystal.", "Each largest value is over all polarisations of the light and directions of the field. The field's sense, which isn't given, is the one that makes r positive, and its parts' signs follow that.", "A field E changes the refractive index n by −n³rE/2.", "The electrons' and the ions' parts are given for the six largest entries only.", "The remaining notes are on the crystal's structure and ground state.", "The gap in r²SCAN is typically 20 to 30% too narrow, by our tests."], "structure": {"cell": {"a": 17.215, "b": 5.626, "c": 7.559, "beta": 91.33}, "sites": [["Sr", "2a", 0, 0, 0], ["Sr", "2b", 0, 0.9401, 0.5], ["Sr", "4c", 0.1621, 0.5464, 0.9722], ["Sr", "4c", 0.1736, 0.5268, 0.4983], ["Sc", "4c", 0.1583, 0.0263, 0.2489], ["Al", "4c", 0.0153, 0.5007, 0.2283], ["Al", "4c", 0.1923, 0.0352, 0.7552], ["O", "2a", 0, 0.4846, 0], ["O", "4c", 0.0549, 0.2225, 0.2779], ["O", "4c", 0.0707, 0.6064, 0.6894], ["O", "4c", 0.0874, 0.7222, 0.2537], ["O", "4c", 0.1401, 0.03, 0.9535], ["O", "4c", 0.1616, 0.0296, 0.5303], ["O", "4c", 0.2383, 0.3012, 0.2278], ["O", "4c", 0.2472, 0.3006, 0.7664]], "relaxed_in": "r²SCAN", "starting_structure": "a guess, made by putting other elements into another crystal's structure, and relaxing or resizing it with learned potentials"}, "values": {"largest_r_pm_per_V": 1.91, "largest_n3r_pm_per_V": 11.8, "largest_n3r_over_the_permittivity_along_the_field_pm_per_V": 0.65, "of_the_largest_r": {"light_polarised": "along b", "field": "along b", "electrons_part_pm_per_V": 0.25, "ions_part_pm_per_V": 1.67, "clamped_permittivity_along_the_field": 18.2, "vibrations_that_give_most": [{"frequency_cm-1": 110, "part_pm_per_V": 0.49, "kinetic_energy": "90% on Sr"}, {"frequency_cm-1": 74, "part_pm_per_V": 0.47, "kinetic_energy": "90% on Sr"}]}, "r_pm_per_V": {"r22": 1.91, "r12": 0.53, "r41": 0.49, "r61": -0.49, "r52": 0.26, "r63": -0.16, "r32": -0.12, "r43": -0.03}, "electrons_parts_pm_per_V": {"r22": 0.25, "r12": 0.03, "r41": 0.06, "r61": 0.03, "r52": 0.06, "r63": 0.06}, "ions_parts_pm_per_V": {"r22": 1.67, "r12": 0.5, "r41": 0.44, "r61": -0.52, "r52": 0.21, "r63": -0.22}, "refractive_indices_for_light_polarised": {"at θ = 22° from z and φ = 0° from x": 1.834, "along b": 1.834, "at θ = 68° from z and φ = 180° from x": 1.847}}, "ground_state": {"method": "r²SCAN", "program": "dft", "energy_above_hull_meV_per_atom": 0, "magnetic_order": "none"}, "notes_on_the_results": {"notes": ["The electrons' response keeps r²SCAN's own gap, which is about 4.8 eV on its k-mesh, though a mesh can miss the band edges. The cell is clamped, as above its acoustic resonances, so the part that a piezoelectric strain adds is left out.", "The product n³r is largest for about the same light and field as r.", "The ratio of n³r to the clamped permittivity along the field is largest for about the same light and field as r."]}, "run_times": {"this_property": ["r²SCAN DFPT Raman tensors and χ⁽²⁾ with their ground state (27 atoms, 18 k-points, 48-point k-mesh for the density and further k-points of its own for the field's response): 95 s on 16 vCPUs (Intel Xeon).", "r²SCAN DFPT Γ-point phonons, permittivity and Born charges with their ground state (27 atoms, 24 k-points, further k-points of its own for the field's response): 82 s on 16 vCPUs (Intel Xeon).", "Together these used 47 vCPU-minutes."]}}